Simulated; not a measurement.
{"series": "Core levels of the products of the adsorption of chlorinating gases on Mo(110), with half a layer of O in threefold hollows (2×1)", "what_changes": "the gas", "about": "These values are gathered from the members' own records, and the series may have further members that aren't given here. A pair of members is compared in the methods that have both. The methods disagree on it if two put it in opposite orders, each by more than any stated margin, and it's otherwise too close to tell if one is within that margin. Signs are counted likewise. A percentage is null where the mean size is within the margin. Agreement between methods doesn't show that they're right.", "quantities": [{"quantity": "Cl 2p3/2 binding energy from the Fermi level, in eV", "methods_and_checks": ["Plane-wave PAW DFT in VASP 6.6.1, as the difference of total energies with and without a core hole, corrected on a surface for the hole's periodic images. Each functional takes the same structure, which r²SCAN+rVV10 in our DFT code relaxed, mostly from a learned potential's proposal. Each element's binding energies are tied to one measured line, so the functionals' agreement on their size shows little, and it's their changes between members that test them. The runs have a frozen core, and on our test molecules r²SCAN's 2p shifts of Al, Si, P and S were on average 6 to 7% larger than all-electron PySCF's, by up to 0.6 eV, and some metals' were off by as large a share or more. A small shift whose initial- and final-state parts nearly cancel can be off by a larger one. A member with unlike atoms of an element gives the sort that its note names. Unless the quantity names an element, that atom can be of another element from one member to the next, as the one that binds comes first. Outside metals each face has its own zero, its vacuum level, so a change of binding energy between faces includes that of their potentials, and spectra wouldn't show it as it stands. Members can differ in their site and coverage, and their own records have the known errors."], "members": [{"member": "HCl", "note": "2p3/2 of Cl, bonded to 3 Mo of the surface", "r²SCAN": 198.86, "RPBE": 198.93, "PBEsol": 198.99}, {"member": "Cl2", "note": "2p3/2 of Cl, bonded to 3 Mo of the surface", "r²SCAN": 198.92, "RPBE": 198.99, "PBEsol": 199.04}, {"member": "BCl3", "note": "2p3/2 of Cl, bonded to 3 Mo of the surface; its sort is unchecked against measurements", "r²SCAN": 198.92, "RPBE": 198.98, "PBEsol": 199.03}], "agreement": {"margin": 0.1, "all methods": {"on_each_member's_sign": {"agree": 3, "disagree": 0}, "on_each_pair's_order": {"agree": 0, "disagree": 0, "too_close_to_tell": 3}}, "RPBE against r²SCAN": {"on_each_member's_sign": {"agree": 3, "disagree": 0}, "on_each_pair's_order": {"agree": 0, "disagree": 0, "too_close_to_tell": 3}, "mean_difference": 0.0667, "mean_absolute_difference_as_percent_of_the_mean_size": 0.0, "mean_absolute_difference_in_changes_between_members_as_percent_of_their_mean_size": null}, "PBEsol against r²SCAN": {"on_each_member's_sign": {"agree": 3, "disagree": 0}, "on_each_pair's_order": {"agree": 0, "disagree": 0, "too_close_to_tell": 3}, "mean_difference": 0.12, "mean_absolute_difference_as_percent_of_the_mean_size": 0.1, "mean_absolute_difference_in_changes_between_members_as_percent_of_their_mean_size": null}}}, {"quantity": "shift of the named atom's line from the free molecule's, in eV", "methods_and_checks": ["Plane-wave PAW DFT in VASP 6.6.1, as the difference of total energies with and without a core hole, corrected on a surface for the hole's periodic images. Each functional takes the same structure, which r²SCAN+rVV10 in our DFT code relaxed, mostly from a learned potential's proposal. Each element's binding energies are tied to one measured line, so the functionals' agreement on their size shows little, and it's their changes between members that test them. The runs have a frozen core, and on our test molecules r²SCAN's 2p shifts of Al, Si, P and S were on average 6 to 7% larger than all-electron PySCF's, by up to 0.6 eV, and some metals' were off by as large a share or more. A small shift whose initial- and final-state parts nearly cancel can be off by a larger one. A member with unlike atoms of an element gives the sort that its note names. Unless the quantity names an element, that atom can be of another element from one member to the next, as the one that binds comes first. Outside metals each face has its own zero, its vacuum level, so a change of binding energy between faces includes that of their potentials, and spectra wouldn't show it as it stands. Members can differ in their site and coverage, and their own records have the known errors."], "members": [{"member": "HCl", "note": "2p3/2 of Cl, bonded to 3 Mo of the surface; counted from free HCl's Cl bonded to H", "r²SCAN": -3.43, "RPBE": -3.56, "PBEsol": -3.25}, {"member": "Cl2", "note": "2p3/2 of Cl, bonded to 3 Mo of the surface; counted from free Cl2's Cl bonded to Cl", "r²SCAN": -3.91, "RPBE": -3.95, "PBEsol": -3.71}, {"member": "BCl3", "note": "1s of B in BCl2, bonded to 2 Cl, and to O of the surface; counted from free BCl3's B bonded to 3 Cl; its sort is unchecked against measurements", "r²SCAN": -2.86, "RPBE": -3.03, "PBEsol": -2.85}], "agreement": {"margin": 0.1, "all methods": {"on_each_member's_sign": {"agree": 3, "disagree": 0}, "on_each_pair's_order": {"agree": 3, "disagree": 0}}, "RPBE against r²SCAN": {"on_each_member's_sign": {"agree": 3, "disagree": 0}, "on_each_pair's_order": {"agree": 3, "disagree": 0}, "mean_difference": -0.113, "mean_absolute_difference_as_percent_of_the_mean_size": 3.3, "mean_absolute_difference_in_changes_between_members_as_percent_of_their_mean_size": 12.4}, "PBEsol against r²SCAN": {"on_each_member's_sign": {"agree": 3, "disagree": 0}, "on_each_pair's_order": {"agree": 3, "disagree": 0}, "mean_difference": 0.13, "mean_absolute_difference_as_percent_of_the_mean_size": 3.8, "mean_absolute_difference_in_changes_between_members_as_percent_of_their_mean_size": 18.1}}}, {"quantity": "shift from the substrate's own line, of a surface atom that the species has changed, in eV", "methods_and_checks": ["Plane-wave PAW DFT in VASP 6.6.1, as the difference of total energies with and without a core hole, corrected on a surface for the hole's periodic images. Each functional takes the same structure, which r²SCAN+rVV10 in our DFT code relaxed, mostly from a learned potential's proposal. Each element's binding energies are tied to one measured line, so the functionals' agreement on their size shows little, and it's their changes between members that test them. The runs have a frozen core, and on our test molecules r²SCAN's 2p shifts of Al, Si, P and S were on average 6 to 7% larger than all-electron PySCF's, by up to 0.6 eV, and some metals' were off by as large a share or more. A small shift whose initial- and final-state parts nearly cancel can be off by a larger one. A member with unlike atoms of an element gives the sort that its note names. Unless the quantity names an element, that atom can be of another element from one member to the next, as the one that binds comes first. Outside metals each face has its own zero, its vacuum level, so a change of binding energy between faces includes that of their potentials, and spectra wouldn't show it as it stands. Members can differ in their site and coverage, and their own records have the known errors."], "members": [{"member": "HCl", "note": "3d5/2 of surface Mo bonded to H, O and 10 Mo, and to Cl of the species", "r²SCAN": 0.38, "RPBE": 0.33, "PBEsol": 0.33}, {"member": "Cl2", "note": "3d5/2 of surface Mo bonded to O and 10 Mo, and to Cl of the species", "r²SCAN": 0.18, "RPBE": 0.14, "PBEsol": 0.14}, {"member": "BCl3", "note": "3d5/2 of surface Mo bonded to O and 10 Mo, and to Cl of the species; its sort is unchecked against measurements", "r²SCAN": 0.15, "RPBE": 0.12, "PBEsol": 0.12}], "agreement": {"margin": 0.1, "all methods": {"on_each_member's_sign": {"agree": 3, "disagree": 0}, "on_each_pair's_order": {"agree": 2, "disagree": 0, "too_close_to_tell": 1}}, "RPBE against r²SCAN": {"on_each_member's_sign": {"agree": 3, "disagree": 0}, "on_each_pair's_order": {"agree": 2, "disagree": 0, "too_close_to_tell": 1}, "mean_difference": -0.04, "mean_absolute_difference_as_percent_of_the_mean_size": 16.9, "mean_absolute_difference_in_changes_between_members_as_percent_of_their_mean_size": 8.7}, "PBEsol against r²SCAN": {"on_each_member's_sign": {"agree": 3, "disagree": 0}, "on_each_pair's_order": {"agree": 2, "disagree": 0, "too_close_to_tell": 1}, "mean_difference": -0.04, "mean_absolute_difference_as_percent_of_the_mean_size": 16.9, "mean_absolute_difference_in_changes_between_members_as_percent_of_their_mean_size": 8.7}}}]}